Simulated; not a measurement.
{"formula": "SrAgZnF6", "space_group": "C2/c", "property": "infrared spectrum", "method": {"name": "r²SCAN, from the harmonic vibrations at Γ and the Born charges, with those charges from Berry phases, and with the electronic permittivity in HSE06", "program": "dft", "known_error": "In our tests of r²SCAN on 200 measured infrared and Raman lines of 41 crystals, half of the frequencies were within 1.6% and nine in ten within 7%, soft ones worst, but no intensity was compared with a measurement; none of those tests was on a magnet."}, "notes": ["In our tests HSE06's electronic permittivity was 5% below the measured one in MnO, and 7 to 25% below PBEsol+U's in four oxides.", "By symmetry, the optical modes are 11Ag + 13Bg, seen in Raman spectra alone; and 13Au + 14Bu, seen in infrared spectra alone.", "Only a few kinds of bond are examined in naming a mode's motion, so it may also stretch others.", "The magnetic order has less symmetry than the atoms, and the modes are averaged over its domains, so any splitting that it causes is left out.", "The lines are at their harmonic, transverse frequencies. Stability away from Γ wasn't calculated. Intensities are areas, averaged over directions and for a mole of the formula as it's written. A relative one has the largest as 100, and is null where symmetry forbids the line. Brackets give the direction of the field that is absorbed. Only the main shares of the kinetic energy are given.", "The remaining notes are on the crystal's structure and ground state.", "r²SCAN can choose the wrong magnetic order, or give one to a crystal that really has none."], "caution": "Some of these results are doubtful; see the notes after them.", "structure": {"cell": {"a": 5.735, "b": 9.347, "c": 10.311, "beta": 92.04}, "sites": [["Ag", "4e", 0, 0.3284, 0.25], ["Sr", "4a", 0, 0, 0], ["Zn", "4e", 0, 0.6687, 0.25], ["F", "8f", 0.14, 0.1915, 0.8702], ["F", "8f", 0.1446, 0.4977, 0.8572], ["F", "8f", 0.1912, 0.1675, 0.353]], "relaxed_in": "r²SCAN", "starting_structure": "a calculated one from the Alexandria database"}, "values": {"infrared_active_lines": 27, "strongest_line_cm-1": 379, "its_intensity_km_per_mol": 448, "total_intensity_km_per_mol": 1899, "highest_polar_longitudinal_frequency_cm-1": 497, "lines": [{"frequency_cm-1": 37, "symmetry": "Bu (⊥ b)", "relative_intensity": 7, "raman_active": false, "kinetic_energy": "F 79%"}, {"frequency_cm-1": 67, "symmetry": "Bg", "relative_intensity": null, "raman_active": true, "kinetic_energy": "Ag 53%, F 29%, Zn 18%"}, {"frequency_cm-1": 71, "symmetry": "Ag", "relative_intensity": null, "raman_active": true, "kinetic_energy": "Ag 42%, F 40%, Zn 18%"}, {"frequency_cm-1": 75, "symmetry": "Bg", "relative_intensity": null, "raman_active": true, "kinetic_energy": "Ag 62%, F 35%"}, {"frequency_cm-1": 89, "symmetry": "Bu (⊥ b)", "relative_intensity": 7, "raman_active": false, "kinetic_energy": "F 61%, Sr 36%"}, {"frequency_cm-1": 92, "symmetry": "Au (∥ b)", "relative_intensity": 0, "raman_active": false, "kinetic_energy": "Sr 53%, F 46%"}, {"frequency_cm-1": 93, "symmetry": "Bg", "relative_intensity": null, "raman_active": true, "kinetic_energy": "F 47%, Zn 46%"}, {"frequency_cm-1": 97, "symmetry": "Bu (⊥ b)", "relative_intensity": 4, "raman_active": false, "kinetic_energy": "Sr 34%, Ag 29%, Zn 19%"}, {"frequency_cm-1": 117, "symmetry": "Bg", "relative_intensity": null, "raman_active": true, "kinetic_energy": "F 77%"}, {"frequency_cm-1": 117, "symmetry": "Bu (⊥ b)", "relative_intensity": 0, "raman_active": false, "kinetic_energy": "Sr 51%, Ag 28%"}, {"frequency_cm-1": 118, "symmetry": "Au (∥ b)", "relative_intensity": 0, "raman_active": false, "kinetic_energy": "F 58%, Sr 32%"}, {"frequency_cm-1": 125, "symmetry": "Ag", "relative_intensity": null, "raman_active": true, "kinetic_energy": "F 92%"}, {"frequency_cm-1": 131, "symmetry": "Au (∥ b)", "relative_intensity": 22, "raman_active": false, "kinetic_energy": "Sr 59%, F 34%"}, {"frequency_cm-1": 138, "symmetry": "Bu (⊥ b)", "relative_intensity": 4, "raman_active": false, "kinetic_energy": "Sr 58%"}, {"frequency_cm-1": 148, "symmetry": "Au (∥ b)", "relative_intensity": 2, "raman_active": false, "kinetic_energy": "Sr 64%, F 33%"}, {"frequency_cm-1": 148, "symmetry": "Bu (⊥ b)", "relative_intensity": 28, "raman_active": false, "kinetic_energy": "F 85%"}, {"frequency_cm-1": 155, "symmetry": "Au (∥ b)", "relative_intensity": 5, "raman_active": false, "kinetic_energy": "F 59%, Sr 25%, Ag 15%"}, {"frequency_cm-1": 158, "symmetry": "Bg", "relative_intensity": null, "raman_active": true, "kinetic_energy": "F 74%, Zn 26%"}, {"frequency_cm-1": 169, "symmetry": "Ag", "relative_intensity": null, "raman_active": true, "kinetic_energy": "F 85%"}, {"frequency_cm-1": 172, "symmetry": "Bg", "relative_intensity": null, "raman_active": true, "kinetic_energy": "F 40%, Zn 31%, Ag 29%"}, {"frequency_cm-1": 180, "symmetry": "Bu (⊥ b)", "relative_intensity": 3, "raman_active": false, "kinetic_energy": "Zn 38%, Ag 25%, F 20%"}, {"frequency_cm-1": 182, "symmetry": "Au (∥ b)", "relative_intensity": 2, "raman_active": false, "kinetic_energy": "F 84%"}, {"frequency_cm-1": 192, "symmetry": "Ag", "relative_intensity": null, "raman_active": true, "kinetic_energy": "Zn 56%, F 32%"}, {"frequency_cm-1": 193, "symmetry": "Au (∥ b)", "relative_intensity": 3, "raman_active": false, "kinetic_energy": "F 44%, Zn 43%"}, {"frequency_cm-1": 196, "symmetry": "Bg", "relative_intensity": null, "raman_active": true, "kinetic_energy": "F 60%, Zn 26%"}, {"frequency_cm-1": 199, "symmetry": "Bu (⊥ b)", "relative_intensity": 13, "raman_active": false, "kinetic_energy": "F 39%, Zn 28%, Sr 22%"}, {"frequency_cm-1": 201, "symmetry": "Ag", "relative_intensity": null, "raman_active": true, "kinetic_energy": "F 100%"}, {"frequency_cm-1": 226, "symmetry": "Bu (⊥ b)", "relative_intensity": 6, "raman_active": false, "kinetic_energy": "F 93%"}, {"frequency_cm-1": 232, "symmetry": "Ag", "relative_intensity": null, "raman_active": true, "kinetic_energy": "F 90%"}, {"frequency_cm-1": 234, "symmetry": "Bg", "relative_intensity": null, "raman_active": true, "kinetic_energy": "F 97%"}, {"frequency_cm-1": 239, "symmetry": "Bu (⊥ b)", "relative_intensity": 45, "raman_active": false, "kinetic_energy": "F 72%"}, {"frequency_cm-1": 241, "symmetry": "Au (∥ b)", "relative_intensity": 0, "raman_active": false, "kinetic_energy": "F 65%, Sr 18%"}, {"frequency_cm-1": 250, "symmetry": "Bg", "relative_intensity": null, "raman_active": true, "kinetic_energy": "F 89%"}, {"frequency_cm-1": 270, "symmetry": "Ag", "relative_intensity": null, "raman_active": true, "kinetic_energy": "F 99%", "motion": "stretches Zn–F"}, {"frequency_cm-1": 273, "symmetry": "Au (∥ b)", "relative_intensity": 2, "raman_active": false, "kinetic_energy": "F 93%"}, {"frequency_cm-1": 276, "symmetry": "Bg", "relative_intensity": null, "raman_active": true, "kinetic_energy": "F 95%"}, {"frequency_cm-1": 278, "symmetry": "Bu (⊥ b)", "relative_intensity": 12, "raman_active": false, "kinetic_energy": "F 91%"}, {"frequency_cm-1": 317, "symmetry": "Bu (⊥ b)", "relative_intensity": 21, "raman_active": false, "kinetic_energy": "F 92%", "motion": "stretches Zn–F"}, {"frequency_cm-1": 321, "symmetry": "Bg", "relative_intensity": null, "raman_active": true, "kinetic_energy": "F 92%", "motion": "stretches Zn–F"}, {"frequency_cm-1": 346, "symmetry": "Au (∥ b)", "relative_intensity": 81, "raman_active": false, "kinetic_energy": "F 81%", "motion": "stretches Zn–F"}, {"frequency_cm-1": 350, "symmetry": "Ag", "relative_intensity": null, "raman_active": true, "kinetic_energy": "F 85%", "motion": "stretches Zn–F"}, {"frequency_cm-1": 379, "symmetry": "Bu (⊥ b)", "relative_intensity": 100, "raman_active": false, "kinetic_energy": "F 75%, Ag 16%"}, {"frequency_cm-1": 385, "symmetry": "Au (∥ b)", "relative_intensity": 38, "raman_active": false, "kinetic_energy": "F 88%"}, {"frequency_cm-1": 385, "symmetry": "Ag", "relative_intensity": null, "raman_active": true, "kinetic_energy": "F 88%"}, {"frequency_cm-1": 402, "symmetry": "Bu (⊥ b)", "relative_intensity": 5, "raman_active": false, "kinetic_energy": "F 85%", "motion": "stretches Zn–F"}, {"frequency_cm-1": 404, "symmetry": "Bg", "relative_intensity": null, "raman_active": true, "kinetic_energy": "F 86%"}, {"frequency_cm-1": 413, "symmetry": "Ag", "relative_intensity": null, "raman_active": true, "kinetic_energy": "F 94%"}, {"frequency_cm-1": 413, "symmetry": "Au (∥ b)", "relative_intensity": 0, "raman_active": false, "kinetic_energy": "F 93%"}, {"frequency_cm-1": 454, "symmetry": "Ag", "relative_intensity": null, "raman_active": true, "kinetic_energy": "F 95%", "motion": "stretches Zn–F"}, {"frequency_cm-1": 455, "symmetry": "Bg", "relative_intensity": null, "raman_active": true, "kinetic_energy": "F 79%", "motion": "stretches Zn–F"}, {"frequency_cm-1": 456, "symmetry": "Au (∥ b)", "relative_intensity": 13, "raman_active": false, "kinetic_energy": "F 91%", "motion": "stretches Zn–F"}]}, "ground_state": {"method": "r²SCAN", "program": "dft", "energy_above_hull_meV_per_atom": 69, "magnetic_order": "antiferromagnetic", "kind_of_order_is_decided_in_this_method": false}, "notes_on_the_results": {"notes": ["The second strongest line, at 346 cm⁻¹, is 81% as strong as the strongest, so a small error could make them change places.", "The Born charges, as means over directions and each element's atoms, are 2.03 for Ag, 2.58 for Sr, 2.21 for Zn and −1.14 for F. A line's dipole needn't follow from the mean Born charges, since their principal values run from 1.51 to 2.46 for Ag, from 1.70 to 2.52 for Zn and from −1.62 to −0.57 for F.", "The remaining notes are on the crystal's structure and ground state.", "The crystal's relaxation began in space group P-31c with 18 atoms in the primitive cell, and didn't keep that symmetry.", "The magnetic order is undecided, since the lowest states are too close to rank with confidence.", "The gap depends on the order: in r²SCAN and on the same k-points, another state, with a net moment of 1.0 μB per formula unit, has a gap that is 0.06 eV narrower.", "Without a U, the gap in r²SCAN of a compound with moments on an open d shell can be several times too narrow."]}, "run_times": {"this_property": ["r²SCAN finite-difference Γ-point phonons with their ground state, 2 runs (18 atoms, spin-polarised): 40 min (96 k-points) and 2.3 h (360 k-points) on 16 vCPUs (Intel Xeon).", "r²SCAN single point with Berry-phase polarisation, 55 runs (18 atoms, 196 k-points, spin-polarised): 21 to 81 s each on 16 vCPUs, summing to 46 min.", "HSE06 single point (18 atoms, 32 k-points, spin-polarised): 2.3 min on 16 vCPUs (Intel Xeon).", "HSE06 DFPT permittivity and Born charges with their ground state (18 atoms, 32 k-points, further k-points of its own for the field's response, spin-polarised): 24 min on 32 vCPUs (Intel Xeon).", "Together these used 72 vCPU-hours."]}}